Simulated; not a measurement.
{"formula": "LiLaCl4", "space_group": "I4_1/a", "property": "refractive index and optical absorption", "method": {"name": "r²SCAN+rVV10 by independent particles, moved to HSE06's gap, without excitons, local fields, phonons or spin–orbit coupling", "program": "dft", "known_error": "In our tests on 54 crystals with direct gaps over 1.2 eV, it missed the refractive index measured below the gap by 3% on average, while Abbe numbers were about a quarter too high, and absorption near the edge was often only half the measured."}, "notes": ["r²SCAN+rVV10 misplaces the f levels of La, so the transitions from or to them are unreliable.", "The onsets rest on HSE06's gap, which is too narrow in such halides, and leave out excitons, which lower a real edge and so take back part of that error. In our tests on five, that gap lay from 1.5 eV under the measured edge of absorption to 0.3 above it.", "The remaining notes are on the crystal's structure and ground state.", "The gap of a halide in r²SCAN+rVV10 is typically 25 to 35% too narrow, by our tests."], "caution": "Some of these results are doubtful; see the notes after them.", "structure": {"origin_choice": 2, "cell": {"a": 6.552, "c": 13.622}, "sites": [["Li", "4a", 0, 0.25, 0.125], ["La", "4b", 0, 0.25, 0.625], ["Cl", "16f", 0.1658, 0.0231, 0.7931]], "relaxed_in": "r²SCAN+rVV10", "starting_structure": "a calculated one, made by putting other elements into a structure from the Materials Project or the Crystallography Open Database and relaxing it with the learned potential PET-OMat"}, "values": {"refractive_index_at_long_wavelengths": 1.77, "electronic_permittivity": 3.13, "refractive_index_at_589_nm": 1.79, "refractive_index_at_589_nm_by_polarisation": {"across c": 1.79, "along c": 1.81}, "birefringence_at_long_wavelengths": 0.02, "birefringence_at_589_nm": 0.022, "abbe_number": 46, "onset_of_direct_absorption_at_1_per_μm_eV": 6.32, "onset_above_band_gap_eV": 0.11, "onset_of_direct_absorption_at_10_per_μm_eV": 6.39, "direct_absorption_at_589_nm_per_μm": 0, "efficiency_of_an_ideal_solar_cell_0.5_μm_thick_by_direct_absorption_percent": 0.0}, "ground_state": {"method": "r²SCAN+rVV10", "program": "dft", "energy_above_hull_meV_per_atom": 23, "magnetic_order": "none"}, "notes_on_the_results": {"notes": ["Every transition is moved up by 1.65 eV, which makes the least direct gap 6.32 eV, as in HSE06. The band gap in HSE06 is 6.21 eV, and without phonons nothing is absorbed between the two.", "The transition across r²SCAN+rVV10's least direct gap, at Γ, is weak: its Kane energy 2|p|²/m is 0.08 eV, as a mean over polarisations (0.11 across c and 0.01 along c). That is summed over the 4 transitions within about 0.03 eV of the lowest. The first transition at that point whose mean Kane energy is 1 eV or more lies 0.89 eV higher. But absorption is strong just above that gap, so the transition across the least direct gap doesn't describe the edge.", "The polarisations' onsets lie close together: their spread, from where one reaches 1 per μm to where all do, is 0.01 eV.", "Up to 13 eV, the mean ε₂, smoothed by 0.1 eV, has peaks of 1.8 at 7.3 eV and 5.9 at 9.7 eV.", "Spin–orbit coupling, which is left out, narrows the band gap by 0.10 eV, and may move the onsets by as much."]}, "run_times": {"this_property": ["HSE06 single point with band energies (12 atoms, 16 k-points, bands at 4 k-points): 9 s on 16 vCPUs (Intel Xeon).", "r²SCAN+rVV10 single point with independent-particle optics (12 atoms, 75 k-points, 120 bands, k·p interpolation between the k-points): 53 s on 4 vCPUs (Intel Xeon).", "r²SCAN+rVV10 single point with independent-particle optics (12 atoms, 75 k-points, 1 k-point for the optics, 55 empty bands): 21 s on 4 vCPUs (AMD EPYC).", "Together these used 7.3 vCPU-minutes."]}}